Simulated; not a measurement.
{"formula": "Ti2PdAu2", "space_group": "C2/m", "property": "Bader charges", "method": {"name": "r²SCAN, with Bader's analysis of the density", "program": "our DFT code", "known_error": "In our tests on over 100 crystals, our DFT code's and VASP's mean charges of an element differed by 0.01 e in the median, and by about 0.3 e at most, in perchlorates, where our DFT code's match a calculation with all the electrons."}, "notes": ["Sites are numbered by element in the order of the structure's list, and are given only where an element's atoms differ by 0.05 e or more.", "A Bader charge is not an oxidation state: in a salt it's usually smaller, and in an alloy it also counts how the atoms share the space.", "Our own script averages the atoms' charges, and gives any maximum of the density on a bond between two like atoms of a non-metal or metalloid to those atoms.", "Electrons between the atoms, as in an electride, count as an atom's unless the density has a maximum there.", "The values leave out spin–orbit coupling.", "The remaining notes are on the crystal's structure and ground state.", "r²SCAN can give a metal moments that are too large, or that the real one lacks, and can choose the wrong order."], "caution": "The crystal's structure or ground state is in some doubt; see the notes after the results.", "values": {"mean_charges_e": {"Ti": 1.45, "Pd": -0.75, "Au": -1.08}, "charges_of_unlike_sites_e": {"Ti1": 1.58, "Ti2": 1.33, "Au1": -0.82, "Au2": -1.34}, "mean_basin_volumes_Å3": {"Ti": 10.5, "Pd": 18.2, "Au": 21.5}}, "structure": {"cell": {"a": 9.189, "b": 3.219, "c": 11.225, "beta": 98.5}, "sites": [["Ti", "4i", 0.048, 0, 0.3479], ["Ti", "4i", 0.1444, 0, 0.0644], ["Pd", "4i", 0.2651, 0, 0.7461], ["Au", "4i", 0.3525, 0, 0.4492], ["Au", "4i", 0.4376, 0, 0.1483]], "relaxed_in": "r²SCAN", "starting_structure": "a calculated one from the Alexandria database"}, "ground_state": {"method": "r²SCAN", "program": "our DFT code", "energy_above_hull_meV_per_atom": 42, "magnetic_order": "antiferromagnetic", "kind_of_order_is_decided_in_this_method": false}, "notes_on_the_results": {"notes": ["The remaining notes are on the crystal's structure and ground state.", "The crystal's relaxation moved far from the starting structure.", "The magnetic order is undecided, since the lowest states are too close to rank with confidence."]}, "run_times": {"this_property": ["Our DFT code, r²SCAN single point with Bader charges (20 atoms, 320 k-points, spin-polarised): 2.4 min on 16 vCPUs (Intel Xeon)."]}}